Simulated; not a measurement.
{"guest": "F", "face": "C54-TiSi₂(111)", "about": "F in place of Ti, from the face inwards. That bears on whether it gathers at the face of a growing film of TiSi2, or is buried in it. The face was cut from the crystal with a = 4.81, b = 8.27, c = 8.54 Å, with Si outermost.", "method": "Plane-wave PAW DFT in VASP 6.6.1, with its usual datasets at 450 eV. rev-vdW-DF2 made the structures, from the proposals of the learned potential PET-MAD. RPBE, BEEF-vdW and r²SCAN+rVV10 are single points on those, with all lengths scaled to each one's own lattice. The face is an ideal one, in a small cell with no other defect, and energies are electronic unless they say otherwise. The slab is Ti18Si36, 10.6 Å thick with its lowest 15 atoms held, in a cell of 0.68 nm² by 24.4 Å. Its k-mesh is 3×2 shifted for structures and 5×4 shifted for energies, which are extrapolated from a Gaussian smearing of 0.2 eV, and have a dipole correction. The slab's runs have no spin, and each state was tested for a magnet from one start in rev-vdW-DF2. As the clean slab relaxed, an atom moved by 1.07 Å from the ideal cut. Against rev-vdW-DF2's, lengths are +0.7% in RPBE, -0.1% in BEEF-vdW, -0.4% in r²SCAN+rVV10. The guest is counted from HF less ½ H2, in the gas, and the atom that it replaces from solid Ti, which needn't be in equilibrium with this compound.", "search": "One Ti atom was replaced in each of 3 of its planes. At each site, PET-MAD relaxed 32 starts up to 1.5 Å off the site, and DFT the lowest one or two that stayed within 2.4 Å of it and left the other atoms on theirs. Any structure in which whole planes of the film had slid was set aside, even if lower, since these values are for the unfaulted film. The guest may be lower between the atoms, on top of the face, or where a neighbour has filled the site, none of which is sought here, and nor is any barrier.", "known_errors": ["Our check against measurements, mostly quoted ones, had only lone atoms in pure metals, with no halogen and only two on a lattice site. It added the interstitials' zero-point energies. For the deepest H's energy against the enthalpy of solution in the bulk, in 14 cases (H), rev-vdW-DF2 was off by a mean 0.11 eV (24% of their mean size), and by 21% in the changes between them, which met our mark. The first figure is 42% in RPBE, 52% in BEEF-vdW and 23% in r²SCAN+rVV10. For the face's state against the deepest, beside the enthalpy of segregation, in 15 cases (C, S, Si and H), rev-vdW-DF2 was off by a mean 0.29 eV (23% of their mean size), and by 56% in the changes between them, which missed our mark. The first figure is 25% in RPBE, 25% in BEEF-vdW and 30% in r²SCAN+rVV10. Those on a lattice site were off by 0.70 eV (50%) and 0.75 eV (79%), against measurements that we had marked beforehand as weak.", "In random samples, the differences between a case's states and tops moved by a mean 0.01 eV (1% of their mean size) and at most 0.10 eV, in 174 cases, with two more k-points each way in rev-vdW-DF2. Lone atoms' formation energies then moved by a mean 0.01 eV (1% of their mean size) and at most 0.14 eV, in 171 cases. The Bader charges' grid wasn't tested.", "Our DFT code, a second code with its own datasets, differed on the energies between states and tops by a mean 0.02 eV (1% of their mean size) and at most 0.14 eV, in 122 cases, and in r²SCAN+rVV10 by a mean 0.02 eV (1% of their mean size) and at most 0.15 eV, in 122 cases. It didn't repeat the formation energies.", "On lattice sites, a larger slab moved those differences in rev-vdW-DF2 by a mean 0.11 eV (13% of their mean size) and at most 0.53 eV, in 18 cases, and the formation energies by a mean 0.09 eV (5% of their mean size) and at most 0.59 eV, in 20 cases.", "Between the atoms, a larger slab moved those differences in rev-vdW-DF2 by a mean 0.08 eV (4% of their mean size) and at most 0.37 eV, in 9 cases, and the formation energies by a mean 0.05 eV (4% of their mean size) and at most 0.20 eV, in 9 cases.", "With three times the starts, on the same potential, 1 of 119 states and 1 of 15 tops were new or over 0.05 eV lower."], "sites": [{"site_under_the_outermost_atoms_Å": 1.0, "the_guest_lies": "beside or over the vacancy, rather than in it", "formation_energy_eV": {"rev-vdW-DF2": 1.32, "RPBE": 1.48, "BEEF-vdW": 1.32, "r²SCAN+rVV10": 1.4, "range": "0.16 eV, 12% of their mean size", "signs": "agree"}, "energy_over_that_at_4.7_Å_eV": {"rev-vdW-DF2": -2.99, "RPBE": -3.17, "BEEF-vdW": -3.27, "r²SCAN+rVV10": -3.16, "range": "0.28 eV, 9% of their mean size", "signs": "agree"}, "in_rev-vdW-DF2": {"move_off_the_site_Å": 2.3, "height_over_the_clean_face's_outermost_atoms_Å": 0.86, "nearest_neighbours_Å": {"Si": [1.66]}, "bader_charge_e": -0.88, "largest_move_of_a_film_atom_Å": 0.3, "it_and_its_neighbours_Å": "F 0.00 0.00 0.86; Si -0.56 -0.63 -0.57"}}, {"site_under_the_outermost_atoms_Å": 1.8, "the_guest_lies": "beside or over the vacancy, rather than in it", "formation_energy_eV": {"rev-vdW-DF2": 2.74, "RPBE": 2.94, "BEEF-vdW": 2.82, "r²SCAN+rVV10": 2.93, "range": "0.20 eV, 7% of their mean size", "signs": "agree"}, "energy_over_that_at_4.7_Å_eV": {"rev-vdW-DF2": -1.57, "RPBE": -1.71, "BEEF-vdW": -1.78, "r²SCAN+rVV10": -1.63, "range": "0.21 eV, 13% of their mean size", "signs": "agree"}, "in_rev-vdW-DF2": {"move_off_the_site_Å": 2.4, "height_over_the_clean_face's_outermost_atoms_Å": 0.03, "nearest_neighbours_Å": {"Si": [1.76]}, "bader_charge_e": -0.89, "largest_move_of_a_film_atom_Å": 1.02, "it_and_its_neighbours_Å": "F 0.00 0.00 0.03; Si 1.16 -1.30 -0.25"}}, {"site_under_the_outermost_atoms_Å": 4.7, "the_guest_lies": "beside or over the vacancy, rather than in it", "formation_energy_eV": {"rev-vdW-DF2": 4.31, "RPBE": 4.65, "BEEF-vdW": 4.59, "r²SCAN+rVV10": 4.56, "range": "0.34 eV, 8% of their mean size", "signs": "agree"}, "in_rev-vdW-DF2": {"move_off_the_site_Å": 1.36, "height_over_the_clean_face's_outermost_atoms_Å": -5.34, "nearest_neighbours_Å": {"Si": [1.82], "Ti": [2.26]}, "bader_charge_e": -0.91, "largest_move_of_a_film_atom_Å": 0.35, "it_and_its_neighbours_Å": "F 0.00 0.00 -5.34; Si 1.62 -0.37 -6.08; Ti -0.12 -2.24 -5.54"}}], "doubts": ["Some of these results are doubtful; see the notes after them."], "notes_on_the_results": {"doubts": ["The state at 1.8 Å isn't the lowest that was found. A structure with the guest over 2.4 Å from the site lies 0.62 eV lower, in rev-vdW-DF2 on the structures' mesh, and such structures weren't sought for themselves."]}, "run_times": ["rev-vdW-DF2 single points on a crystal at several volumes in VASP, 2 runs (2 to 6 atoms): 539 to 784 s each on 16 vCPUs (AMD EPYC).", "RPBE single points on a crystal at several volumes in VASP, 2 runs (2 to 6 atoms): 63 to 281 s each on 16 vCPUs (AMD EPYC).", "BEEF-vdW single points on a crystal at several volumes in VASP, 2 runs (2 to 6 atoms): 542 to 917 s each on 16 vCPUs (AMD EPYC).", "r²SCAN+rVV10 single points on a crystal at several volumes in VASP, 2 runs (2 to 6 atoms): 160 to 1,004 s each on 16 vCPUs (AMD EPYC).", "a search with the learned potential PET-MAD, 4 runs (54 atoms): 59 to 104 s each on 16 vCPUs (AMD EPYC).", "rev-vdW-DF2 relaxation of a slab in VASP, with the learned potential PET-MAD choosing the steps, 7 runs (54 atoms): 308 to 881 s each on 16 vCPUs (AMD EPYC, Intel Xeon).", "rev-vdW-DF2 single point on a slab in VASP, with Bader's charges by critic2, 5 runs (54 atoms): 425 to 1,099 s each on 16 vCPUs (AMD EPYC, Intel Xeon).", "RPBE, BEEF-vdW and r²SCAN+rVV10 single points on a slab in VASP, 4 runs (54 atoms): 1,650 to 2,598 s each on 16 vCPUs (AMD EPYC).", "rev-vdW-DF2 test for spin in VASP, 4 runs (54 atoms): 745 to 1,102 s each on 16 vCPUs (AMD EPYC, Intel Xeon).", "rev-vdW-DF2 relaxation of a molecule, and its single points in four functionals, in VASP, 2 runs (2 atoms): 132 to 278 s each on 16 vCPUs (AMD EPYC, Intel Xeon)."]}